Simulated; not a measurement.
{"case": "Ga in place of Si at the interface of Sc₃Si₅(11-20) on Si(001)", "method": "The results below are calculated by density functional theory, and not measured. Each follows the name of its functional. The learned potential PET-MAD relaxed 273 starting structures. From its lowest and displacements of the best, r²SCAN in our DFT code (PAW, 500 eV, Gaussian smearing of 0.1 eV) relaxed 28 to 0.02 eV/Å on a shifted 3×2 k-mesh, and gave the listed sites' values on 6×4. The slab has a dipole correction. Its two ends are held, at the distance that PET-MAD's relaxation or else the clean cell gave, unless r²SCAN's stress across it was over 0.3 GPa and so reset that. HSE06, also in our DFT code, ran on the whole cell at r²SCAN's structures. Its value is its difference from r²SCAN on 3×2, added to r²SCAN's. Taking that on 2×1 instead moves the energies and shifts that are given by up to 0.05 eV. For 5 of HSE06's sites our DFT code warned that a state with a gap or unpaired electrons might lie lower, which wasn't pursued. Band edges are the bulk crystal's in the same functional, placed in the cell by the potential at its atoms. For the lower density, only each region's lowest site, and any undistorted rival of a distorted one, were relaxed again by r²SCAN in a wider cell, with spin where they had it and values on 3×3. The meshes leave a change of under about 0.03 eV between the densities unresolved. A site has spin only where a moment is given. Nothing has spin–orbit coupling.", "check_against_measurements": "This method failed its check against measurements: r²SCAN missed 14 segregation and partition energies at silicides and germanides by 0.46 eV (root mean square), against 0.28 eV for guessing zero, though nearly all of those rest on one study each and about half weren't at equilibrium. Its shifts at the lowest site missed 22 measured changes in the effective barrier, mostly at unknown densities of dopant, by 0.26 eV, against 0.29 eV for guessing no change, and had the right sign for only 11 of the 15 that were 0.1 eV or more. No measurement tested the segregation energy from the semiconductor's interior, which site is lowest, the barriers themselves, or any value in HSE06 or at the lower density.", "numerical_checks": "In 24 cases at contacts, r²SCAN single points in VASP came within 0.08 eV of our DFT code's for one segregation energy each and any shift, and a finer k-mesh moved those by up to 0.04 eV. A longer search found no lower site for that energy but for a form of Se in Si that only a dense sheet can take. A slab thinner by a fifth moved four dopants' energies at one contact by up to 0.07 eV from the semiconductor's interior and 0.13 eV from the metal's.", "limits": "This is one ordered interface at 0 K, with one dopant atom in each cell. It has no steps, dislocations, vacancies, clusters or second phases, which can dominate a real sample, and nothing tests whether so much of the dopant would dissolve.", "interface": "Calculated figures here are r²SCAN's, unless another method is named. Sc₃Si₅ (AlB₂ type with ordered vacancies, space group P-62m, with a = 6.30 and c = 3.89 Å before straining) is laid with its (11-20) face on Si(001), and its [0 0 0 1] direction along the semiconductor's [1 −1 0]. The semiconductor has r²SCAN's own lattice, and the contact is strained to fit it, by −0.9% along that direction and +5.8% across it. That leaves it under a mean tension of 2.7 GPa, which a relaxed film lacks. That stress lowers a dopant's energy inside the contact by about 0.08 eV for each 5 Å³ that it adds, and does the opposite for one that shrinks the crystal. This orientation was picked because it fits a small cell, and needn't be the one in which a real film grows. The Si ends in a plane of 6 Si, with 1 bond between those atoms. The next plane has 4 Si, and the one over it 6 Sc. The bonds from the semiconductor to the contact, up to 1.2 times the sum of the covalent radii, are 12 Si–Sc of 2.97 to 3.13 Å and 8 Si–Si of 2.37 to 2.38 Å. The slab has 29 Å of the semiconductor under 17 Å of the contact. The contact's far face is held on the strained crystal's sites, and is bare. Hydrogen closes every bond of the semiconductor's far face. The learned potential PET-MAD searched over where each crystal ends and how the two lie, with single atoms of Sc and Si added or removed, and r²SCAN relaxed 10 of its lowest structures. The lowest of those was taken. Short anneals with that potential then found no lower arrangement of the same atoms. The search may have missed a lower structure, and kept only abrupt ones, so any mixing or further reaction of the two crystals is left out. The structure wasn't compared with a measured one.", "definitions": "The segregation energy is that of the cell with Ga on the lowest site found at the interface, less that with it on the lowest found in one side's interior, both in place of Si. It is negative where the dopant prefers the interface, which reaches from about 3.6 Å under the boundary to 4.2 Å over it. The boundary is the height at which Si, below, meets Sc₃Si₅. The energies in sites count from that lowest site at the interface. Every cell is neutral and has one dopant, so in an interior too the dopants form a sheet. Its carriers can pass to the other side, 1 to 2 nm away, so that reference isn't a bulk crystal's at a set Fermi level. The shift is the doped cell's barrier for electrons less the clean cell's, from the electrostatic potential at the deep atoms of each side, so that it includes any band bending in the first 1 to 2 nm. The barrier for holes changes by as much the other way. A barrier lies between the Fermi level and a band edge of bulk Si, and is negative where the Fermi level is in that band. Ga was also tried in place of Sc or as an interstitial, with DFT only where the potential put that near the lowest. Sites that replace different atoms are compared at the chemical potentials that the crystals Si and Sc₃Si₅ set.", "warnings": ["Some of these results are doubtful; see the notes after them."], "dopant_density_in_1e14_per_cm2": 1.12, "segregation_energy_eV": {"from the interior of Si": {"r2SCAN": -1.06, "HSE06": -1.22}, "from the interior of Sc₃Si₅": {"r2SCAN": -0.11, "HSE06": -0.05}}, "electron_barrier_shift_eV": {"r2SCAN": 0.1, "HSE06": 0.16}, "lowest_site_at_the_interface": {"relaxed_in": "r2SCAN", "place": "the first atomic layer of Si", "sort": "in place of Si", "height_over_the_boundary_A": -0.7, "neighbours": "4 Si at 2.38 to 2.44 Å and 2 Sc at 2.94 to 3.07 Å", "replaces_atom": 136}, "partition_energy_eV": {"inside Sc₃Si₅ less inside Si": {"r2SCAN": -0.95, "HSE06": -1.17}}, "barriers_eV": {"r2SCAN": {"clean": {"for electrons": 0.06, "for holes": 0.71}, "doped": {"for electrons": 0.16, "for holes": 0.61}}, "HSE06": {"clean": {"for electrons": 0.14, "for holes": 1.01}, "doped": {"for electrons": 0.3, "for holes": 0.85}}}, "at_a_lower_density_in_r2SCAN": {"dopant_density_in_1e14_per_cm2": 0.56, "segregation_energy_eV": {"from the interior of Si": -0.91, "from the interior of Sc₃Si₅": -0.15}, "electron_barrier_shift_eV": 0.05, "neighbours_at_the_interface": "4 Si at 2.38 to 2.46 Å and 2 Sc at 2.93 to 3.06 Å"}, "sites": [{"relaxed_in": "r2SCAN", "place": "the interior of Si", "sort": "in place of Si", "height_over_the_boundary_A": -14.2, "neighbours": "4 Si at 2.38 Å", "replaces_atom": 119, "counts_as_the_interface": false, "energy_eV": {"r2SCAN": 1.06, "HSE06": 1.22}, "raises_the_upper_ends_levels_against_the_lowers_by_eV": {"r2SCAN": -0.78}}, {"relaxed_in": "r2SCAN", "place": "the seventh atomic layer of Si", "sort": "in place of Si", "height_over_the_boundary_A": -8.8, "neighbours": "4 Si at 2.38 Å", "replaces_atom": 101, "counts_as_the_interface": false, "energy_eV": {"r2SCAN": 0.86}, "raises_the_upper_ends_levels_against_the_lowers_by_eV": {"r2SCAN": -0.75}}, {"relaxed_in": "r2SCAN", "place": "the third atomic layer of Si", "sort": "in place of Si", "height_over_the_boundary_A": -3.4, "neighbours": "4 Si at 2.37 to 2.38 Å", "replaces_atom": 131, "counts_as_the_interface": true, "energy_eV": {"r2SCAN": 0.41, "HSE06": 0.46}, "electron_barrier_shift_eV": {"r2SCAN": 0.39, "HSE06": 0.49}}, {"relaxed_in": "r2SCAN", "place": "the second atomic layer of Si", "sort": "in place of Si", "height_over_the_boundary_A": -2.0, "neighbours": "4 Si at 2.37 to 2.40 Å and 1 Sc at 3.45 Å", "replaces_atom": 135, "counts_as_the_interface": true, "energy_eV": {"r2SCAN": 0.14, "HSE06": 0.15}, "electron_barrier_shift_eV": {"r2SCAN": 0.2, "HSE06": 0.28}}, {"relaxed_in": "r2SCAN", "place": "the first atomic layer of Si", "sort": "in place of Si", "height_over_the_boundary_A": -0.7, "neighbours": "4 Si at 2.38 to 2.44 Å and 2 Sc at 2.94 to 3.07 Å", "replaces_atom": 136, "counts_as_the_interface": true, "energy_eV": {"r2SCAN": 0.0, "HSE06": 0.0}, "electron_barrier_shift_eV": {"r2SCAN": 0.1, "HSE06": 0.16}}, {"relaxed_in": "r2SCAN", "place": "the first atomic layer of Sc₃Si₅", "sort": "in place of Si", "height_over_the_boundary_A": 0.7, "neighbours": "3 Si at 2.41 to 2.51 Å and 4 Sc at 2.84 to 2.99 Å", "replaces_atom": 141, "counts_as_the_interface": true, "energy_eV": {"r2SCAN": 0.19}, "electron_barrier_shift_eV": {"r2SCAN": 0.05}}, {"relaxed_in": "r2SCAN", "place": "the first atomic layer of Sc₃Si₅", "sort": "in place of Si", "height_over_the_boundary_A": 0.7, "neighbours": "3 Si at 2.41 to 2.51 Å and 4 Sc at 2.85 to 3.00 Å", "replaces_atom": 137, "counts_as_the_interface": true, "energy_eV": {"r2SCAN": 0.19}, "electron_barrier_shift_eV": {"r2SCAN": 0.04}}, {"relaxed_in": "r2SCAN", "place": "the interior of Sc₃Si₅", "sort": "in place of Si", "height_over_the_boundary_A": 8.4, "neighbours": "4 Si at 2.50 to 2.84 Å and 6 Sc at 2.91 to 3.18 Å", "replaces_atom": 214, "counts_as_the_interface": false, "energy_eV": {"r2SCAN": 0.11, "HSE06": 0.05}}, {"relaxed_in": "r2SCAN", "place": "the interior of Sc₃Si₅", "sort": "in place of Si", "height_over_the_boundary_A": 9.3, "neighbours": "4 Si at 2.45 to 2.91 Å and 6 Sc at 2.84 to 3.28 Å", "replaces_atom": 212, "counts_as_the_interface": false, "energy_eV": {"r2SCAN": 0.15}}], "change_in_an_electrons_potential_energy": {"about": "In r²SCAN, with the dopant on that lowest site: the median over the other atoms in slices of 4 Å, against the deep atoms of Si.", "height_over_the_boundary_A": [-29, -27, -22, -18, -14, -10, -6, -2, 2, 6, 10, 14, 17], "eV": [0.0, 0.0, 0.0, 0.0, 0.0, 0.0, 0.0, 0.01, -0.1, -0.11, -0.1, -0.1, -0.1]}, "structures": {"about": "Cartesian positions in Å, both relaxed in r²SCAN. The doped one has the lowest site at the interface, and began from PET-MAD's relaxed structure. Atoms count from 1.", "cell": [[7.6993, 0.0, 0.0], [0.0, 11.5489, 0.0], [0.0, 0.0, 61.4403]], "boundary_z": 37.01, "held_atoms": [1, 2, 9, 10, 17, 18, 25, 26, 33, 34, 41, 42, 49, 50, 51, 52, 53, 54, 55, 56, 57, 58, 59, 60, 203, 204, 205, 206, 207, 208, 231, 232, 233, 234, 235, 236], "clean": ["Si 1.612 9.623 7.817", "Si 1.960 11.547 9.103", "Si 3.880 7.698 10.462", "Si 3.843 9.622 11.823", "Si 5.769 5.773 13.184", "Si 5.771 7.698 14.546", "Si 7.696 3.849 15.907", "Si 7.696 5.773 17.268", "Si 1.611 1.923 7.817", "Si 1.960 3.848 9.103", "Si 3.880 11.547 10.463", "Si 3.843 1.923 11.823", "Si 5.768 9.623 13.184", "Si 5.771 11.548 14.545", "Si 7.696 7.698 15.907", "Si 7.696 9.623 17.268", "Si 1.612 5.772 7.815", "Si 1.960 7.697 9.101", "Si 3.880 3.848 10.462", "Si 3.844 5.773 11.822", "Si 5.768 1.924 13.184", "Si 5.771 3.849 14.545", "Si 7.696 11.548 15.907", "Si 7.696 1.924 17.268", "Si 5.461 9.623 7.817", "Si 5.809 11.547 9.104", "Si 0.031 7.698 10.462", "Si 7.694 9.623 11.823", "Si 1.919 5.773 13.184", "Si 1.922 7.698 14.546", "Si 3.846 3.849 15.907", "Si 3.847 5.773 17.270", "Si 5.461 1.923 7.818", "Si 5.810 3.848 9.103", "Si 0.031 11.548 10.463", "Si 7.693 1.924 11.823", "Si 1.919 9.623 13.184", "Si 1.922 11.548 14.546", "Si 3.846 7.698 15.908", "Si 3.847 9.623 17.269", "Si 5.461 5.773 7.819", "Si 5.810 7.699 9.102", "Si 0.031 3.848 10.463", "Si 7.693 5.774 11.823", "Si 1.919 1.924 13.184", "Si 1.922 3.849 14.545", "Si 3.846 11.548 15.908", "Si 3.847 1.924 17.270", "H 0.139 9.620 7.616", "H 2.179 9.625 6.444", "H 0.138 1.923 7.613", "H 2.178 1.923 6.444", "H 0.140 5.771 7.607", "H 2.183 5.771 6.444", "H 6.030 9.625 6.444", "H 3.989 9.624 7.611", "H 3.988 1.925 7.616", "H 6.027 1.922 6.444", "H 6.025 5.771 6.445", "H 3.988 5.775 7.619", "Si 1.921 1.924 18.631", "Si 1.921 3.849 19.993", "Si 3.847 11.548 21.353", "Si 3.847 1.924 22.714", "Si 5.771 9.623 24.077", "Si 5.768 11.547 25.440", "Si 7.697 7.697 26.792", "Si 7.697 9.624 28.146", "Si 1.915 5.775 29.522", "Si 1.898 7.696 30.891", "Si 3.847 3.857 32.232", "Si 1.921 5.773 18.631", "Si 1.922 7.698 19.992", "Si 3.847 3.849 21.352", "Si 3.847 5.773 22.714", "Si 5.769 1.923 24.079", "Si 5.769 3.849 25.440", "Si 7.697 0.002 26.793", "Si 7.697 1.924 28.158", "Si 1.897 9.624 29.532", "Si 1.901 0.002 30.892", "Si 3.847 7.711 32.206", "Si 1.921 9.623 18.631", "Si 1.921 11.548 19.992", "Si 3.847 7.698 21.353", "Si 3.847 9.624 22.714", "Si 5.769 5.774 24.079", "Si 5.767 7.700 25.440", "Si 7.697 3.848 26.797", "Si 7.697 5.775 28.154", "Si 1.920 1.922 29.522", "Si 1.921 3.849 30.879", "Si 3.847 11.531 32.213", "Si 5.772 1.924 18.631", "Si 5.773 3.849 19.993", "Si 7.697 11.548 21.355", "Si 7.697 1.923 22.720", "Si 1.924 9.623 24.077", "Si 1.926 11.547 25.440", "Si 3.847 7.705 26.812", "Si 3.847 9.624 28.191", "Si 5.779 5.775 29.522", "Si 5.795 7.696 30.891", "Si 7.696 3.840 32.241", "Si 5.772 5.773 18.631", "Si 5.772 7.698 19.992", "Si 7.697 3.849 21.358", "Si 7.697 5.775 22.720", "Si 1.926 1.923 24.079", "Si 1.925 3.849 25.440", "Si 3.847 11.541 26.810", "Si 3.847 1.920 28.165", "Si 5.797 9.624 29.532", "Si 5.793 0.002 30.892", "Si 7.696 7.661 32.301", "Si 5.772 9.623 18.631", "Si 5.772 11.548 19.992", "Si 7.697 7.698 21.355", "Si 7.697 9.623 22.717", "Si 1.925 5.774 24.079", "Si 1.927 7.700 25.440", "Si 3.847 3.849 26.807", "Si 3.847 5.777 28.168", "Si 5.774 1.922 29.522", "Si 5.773 3.849 30.879", "Si 7.696 0.042 32.299", "Si 3.846 5.809 33.565", "Si 5.703 2.028 34.978", "Si 5.066 3.852 36.390", "Si 7.696 0.201 37.576", "Si 3.847 9.616 33.587", "Si 5.723 5.667 34.976", "Si 5.811 7.656 36.257", "Si 3.846 1.902 33.548", "Si 5.766 9.623 34.952", "Si 5.719 0.039 36.260", "Si 7.696 7.516 37.722", "Si 7.696 5.704 33.667", "Si 1.990 2.028 34.978", "Si 2.627 3.852 36.390", "Si 3.846 0.170 37.734", "Si 7.696 9.631 33.609", "Si 1.970 5.667 34.976", "Si 1.881 7.657 36.257", "Si 7.696 1.983 33.689", "Si 1.927 9.623 34.952", "Si 1.974 0.039 36.260", "Si 3.846 7.515 37.580", "Sc 5.730 5.645 38.665", "Sc 5.792 2.062 38.659", "Sc 5.774 9.625 38.505", "Si 7.696 8.463 40.031", "Si 7.696 11.102 39.849", "Si 7.696 3.878 39.493", "Si 7.696 1.880 40.725", "Si 7.696 5.928 40.666", "Sc 5.781 0.092 41.779", "Sc 5.760 7.609 41.782", "Sc 5.772 3.851 41.670", "Si 7.696 2.369 43.061", "Si 7.696 5.395 43.002", "Si 7.696 9.623 42.428", "Si 7.696 7.673 43.831", "Si 7.696 0.046 43.830", "Sc 1.963 5.645 38.665", "Sc 1.901 2.062 38.659", "Sc 1.918 9.625 38.506", "Si 3.846 8.142 39.850", "Si 3.846 10.765 40.042", "Si 3.846 3.824 39.543", "Si 3.846 1.756 40.666", "Si 3.846 5.828 40.740", "Sc 1.912 0.092 41.779", "Sc 1.932 7.609 41.782", "Sc 1.921 3.851 41.670", "Si 3.846 2.286 42.998", "Si 3.846 5.348 43.068", "Si 3.846 9.626 42.438", "Si 3.846 7.661 43.840", "Si 3.846 0.022 43.839", "Sc 5.782 5.914 44.964", "Sc 5.764 1.788 44.961", "Sc 5.775 9.625 44.739", "Si 7.696 8.082 46.165", "Si 7.696 11.174 46.166", "Si 7.696 3.846 45.509", "Si 7.696 1.919 46.977", "Si 7.696 5.784 46.978", "Sc 5.770 0.152 48.126", "Sc 5.772 7.549 48.126", "Sc 5.769 3.851 47.872", "Si 7.696 2.297 49.312", "Si 7.696 5.402 49.315", "Si 7.696 9.626 48.685", "Si 7.696 7.701 50.164", "Si 7.696 -0.001 50.164", "Sc 5.771 5.949 51.251", "Sc 5.772 1.751 51.251", "Sc 5.772 9.624 51.050", "Si 7.696 8.220 52.550", "Si 7.696 11.029 52.549", "Si 7.696 3.850 51.865", "Si 7.696 1.890 53.252", "Si 7.696 5.809 53.252", "Sc 5.771 0.134 54.376", "Sc 5.771 7.565 54.376", "Sc 5.771 3.849 54.126", "Si 7.696 9.624 54.940", "Sc 1.911 5.914 44.963", "Sc 1.928 1.788 44.961", "Sc 1.917 9.625 44.739", "Si 3.846 8.094 46.174", "Si 3.846 11.153 46.172", "Si 3.846 3.856 45.514", "Si 3.846 1.911 46.975", "Si 3.846 5.789 46.975", "Sc 1.922 0.152 48.126", "Sc 1.920 7.549 48.126", "Sc 1.924 3.851 47.872", "Si 3.846 2.293 49.312", "Si 3.847 5.407 49.311", "Si 3.846 9.624 48.685", "Si 3.846 7.702 50.164", "Si 3.846 -0.002 50.165", "Sc 1.922 5.949 51.251", "Sc 1.921 1.751 51.251", "Sc 1.921 9.624 51.050", "Si 3.847 8.220 52.549", "Si 3.847 11.027 52.550", "Si 3.847 3.849 51.864", "Si 3.846 1.890 53.252", "Si 3.846 5.809 53.252", "Sc 1.922 0.134 54.376", "Sc 1.922 7.565 54.376", "Sc 1.922 3.849 54.126", "Si 3.846 9.624 54.940"], "doped": ["Si 1.612 9.623 7.791", "Si 1.960 11.547 9.076", "Si 3.880 7.698 10.436", "Si 3.844 9.623 11.799", "Si 5.769 5.775 13.161", "Si 5.771 7.699 14.524", "Si 7.696 3.851 15.887", "Si 7.696 5.775 17.250", "Si 1.611 1.923 7.790", "Si 1.960 3.848 9.076", "Si 3.880 11.548 10.438", "Si 3.844 1.924 11.799", "Si 5.769 9.624 13.161", "Si 5.771 11.549 14.524", "Si 7.696 7.700 15.887", "Si 7.696 9.625 17.250", "Si 1.612 5.772 7.788", "Si 1.960 7.697 9.074", "Si 3.881 3.849 10.437", "Si 3.844 5.774 11.798", "Si 5.769 1.925 13.161", "Si 5.771 3.850 14.524", "Si 7.696 11.550 15.887", "Si 7.696 1.926 17.250", "Si 5.461 9.623 7.790", "Si 5.809 11.547 9.077", "Si 0.031 7.699 10.436", "Si 7.694 9.623 11.799", "Si 1.919 5.775 13.161", "Si 1.922 7.699 14.524", "Si 3.847 3.851 15.887", "Si 3.847 5.775 17.251", "Si 5.461 1.923 7.791", "Si 5.810 3.848 9.076", "Si 0.031 11.548 10.438", "Si 7.694 1.924 11.799", "Si 1.919 9.624 13.162", "Si 1.922 11.549 14.524", "Si 3.847 7.700 15.888", "Si 3.847 9.625 17.251", "Si 5.461 5.773 7.792", "Si 5.810 7.699 9.075", "Si 0.031 3.849 10.437", "Si 7.694 5.774 11.798", "Si 1.919 1.925 13.162", "Si 1.922 3.850 14.524", "Si 3.847 11.550 15.888", "Si 3.847 1.926 17.251", "H 0.139 9.620 7.589", "H 2.179 9.625 6.417", "H 0.138 1.923 7.586", "H 2.178 1.923 6.417", "H 0.140 5.771 7.580", "H 2.183 5.771 6.417", "H 6.030 9.625 6.417", "H 3.989 9.624 7.584", "H 3.988 1.925 7.589", "H 6.027 1.922 6.418", "H 6.025 5.771 6.418", "H 3.988 5.775 7.593", "Si 1.921 1.927 18.613", "Si 1.921 3.852 19.977", "Si 3.846 11.551 21.337", "Si 3.846 1.927 22.699", "Si 5.770 9.628 24.063", "Si 5.767 11.551 25.428", "Si 7.695 7.705 26.783", "Si 7.696 9.632 28.140", "Si 1.915 5.782 29.501", "Si 1.897 7.698 30.872", "Si 3.837 3.861 32.218", "Si 1.921 5.776 18.613", "Si 1.921 7.701 19.976", "Si 3.847 3.853 21.338", "Si 3.847 5.777 22.702", "Si 5.768 1.927 24.065", "Si 5.769 3.851 25.428", "Si 7.695 0.007 26.783", "Si 7.696 1.927 28.151", "Si 1.897 9.635 29.527", "Si 1.901 0.010 30.900", "Si 3.840 7.718 32.191", "Si 1.921 9.625 18.613", "Si 1.921 11.551 19.975", "Si 3.846 7.701 21.339", "Si 3.846 9.627 22.700", "Si 5.769 5.779 24.068", "Si 5.767 7.707 25.428", "Si 7.695 3.851 26.786", "Si 7.693 5.779 28.141", "Si 1.919 1.924 29.516", "Si 1.920 3.860 30.857", "Si 3.849 11.541 32.223", "Si 5.772 1.927 18.613", "Si 5.773 3.852 19.977", "Si 7.697 11.552 21.340", "Si 7.696 1.926 22.705", "Si 1.923 9.627 24.065", "Si 1.925 11.551 25.429", "Si 3.848 7.712 26.801", "Si 3.846 9.631 28.183", "Si 5.778 5.779 29.514", "Si 5.794 7.702 30.882", "Si 7.705 3.846 32.226", "Si 5.772 5.776 18.614", "Si 5.772 7.701 19.977", "Si 7.696 3.852 21.343", "Si 7.696 5.778 22.707", "Si 1.925 1.927 24.066", "Si 1.924 3.852 25.429", "Si 3.847 11.546 26.799", "Si 3.847 1.923 28.157", "Si 5.795 9.633 29.527", "Si 5.791 0.009 30.894", "Si 7.701 7.668 32.286", "Si 5.772 9.625 18.613", "Si 5.772 11.551 19.976", "Si 7.696 7.701 21.340", "Si 7.697 9.627 22.702", "Si 1.925 5.779 24.068", "Si 1.926 7.705 25.430", "Si 3.847 3.852 26.796", "Si 3.849 5.782 28.154", "Si 5.774 1.926 29.517", "Si 5.772 3.853 30.873", "Si 7.693 0.049 32.306", "Si 3.842 5.815 33.547", "Si 5.708 2.073 34.972", "Si 5.060 3.883 36.373", "Si 7.727 0.181 37.614", "Si 3.853 9.611 33.585", "Si 5.719 5.670 34.957", "Si 5.801 7.645 36.235", "Si 3.850 1.921 33.554", "Si 5.767 9.603 34.951", "Ga 5.725 0.056 36.233", "Si 7.695 7.509 37.680", "Si 7.695 5.711 33.652", "Si 1.986 2.032 34.981", "Si 2.624 3.866 36.383", "Si 3.816 0.168 37.746", "Si 7.690 9.625 33.607", "Si 1.968 5.672 34.960", "Si 1.893 7.661 36.242", "Si 7.693 2.002 33.686", "Si 1.928 9.633 34.942", "Si 1.973 0.039 36.274", "Si 3.850 7.514 37.578", "Sc 5.739 5.637 38.626", "Sc 5.791 2.035 38.576", "Sc 5.782 9.663 38.442", "Si 7.690 8.404 39.981", "Si 7.720 11.055 39.879", "Si 7.695 3.855 39.466", "Si 7.695 1.858 40.697", "Si 7.695 5.904 40.648", "Sc 5.778 0.092 41.769", "Sc 5.762 7.594 41.774", "Sc 5.774 3.841 41.643", "Si 7.696 2.340 43.029", "Si 7.697 5.394 42.985", "Si 7.696 9.614 42.399", "Si 7.697 7.671 43.821", "Si 7.693 0.030 43.824", "Sc 1.958 5.643 38.642", "Sc 1.907 2.036 38.633", "Sc 1.918 9.625 38.484", "Si 3.853 8.174 39.847", "Si 3.829 10.795 40.017", "Si 3.851 3.819 39.515", "Si 3.851 1.758 40.652", "Si 3.852 5.833 40.705", "Sc 1.917 0.102 41.797", "Sc 1.933 7.591 41.772", "Sc 1.923 3.841 41.650", "Si 3.852 2.280 42.983", "Si 3.848 5.361 43.034", "Si 3.850 9.618 42.421", "Si 3.848 7.662 43.833", "Si 3.852 0.016 43.829", "Sc 5.780 5.908 44.956", "Sc 5.768 1.786 44.954", "Sc 5.774 9.618 44.736", "Si 7.698 8.072 46.158", "Si 7.696 11.171 46.161", "Si 7.697 3.845 45.505", "Si 7.697 1.917 46.970", "Si 7.697 5.779 46.973", "Sc 5.771 0.150 48.121", "Sc 5.774 7.545 48.122", "Sc 5.771 3.847 47.872", "Si 7.697 2.289 49.307", "Si 7.697 5.404 49.310", "Si 7.697 9.622 48.679", "Si 7.697 7.701 50.162", "Si 7.697 -0.006 50.160", "Sc 5.772 5.948 51.249", "Sc 5.772 1.749 51.248", "Sc 5.772 9.623 51.048", "Si 7.697 8.218 52.548", "Si 7.696 11.031 52.546", "Si 7.697 3.850 51.864", "Si 7.696 1.890 53.252", "Si 7.696 5.809 53.252", "Sc 5.771 0.134 54.376", "Sc 5.771 7.565 54.376", "Sc 5.771 3.849 54.126", "Si 7.696 9.624 54.940", "Sc 1.916 5.907 44.954", "Sc 1.928 1.787 44.954", "Sc 1.921 9.619 44.734", "Si 3.846 8.080 46.167", "Si 3.848 11.159 46.163", "Si 3.847 3.851 45.505", "Si 3.847 1.912 46.969", "Si 3.847 5.780 46.970", "Sc 1.923 0.149 48.121", "Sc 1.921 7.545 48.123", "Sc 1.924 3.847 47.872", "Si 3.847 2.289 49.307", "Si 3.847 5.408 49.307", "Si 3.847 9.621 48.681", "Si 3.847 7.702 50.161", "Si 3.847 -0.005 50.161", "Sc 1.922 5.948 51.249", "Sc 1.922 1.750 51.248", "Sc 1.922 9.623 51.048", "Si 3.847 8.217 52.547", "Si 3.847 11.030 52.547", "Si 3.847 3.848 51.863", "Si 3.847 1.890 53.252", "Si 3.847 5.809 53.252", "Sc 1.922 0.134 54.376", "Sc 1.922 7.565 54.376", "Sc 1.922 3.849 54.126", "Si 3.847 9.624 54.940"]}, "notes_on_the_results": {"warnings": ["In r²SCAN a site about halfway to the interior of Si differs from the like site there by −0.20 eV, so that reference depends on its depth or its neighbours.", "In r²SCAN the segregation energy from Si changes by +0.15 eV at the lower density, so the main value isn't a lone dopant's."]}, "run_times": ["r²SCAN relaxation in our DFT code, 30 runs (236 to 237 atoms): 313 to 748 s each on 16 vCPUs (AMD EPYC).", "search of the dopant's sites with the learned potential PET-MAD (236 atoms): 824 s on 16 vCPUs (AMD EPYC).", "r²SCAN single point in our DFT code, 17 runs (2 to 236 atoms): 3 to 722 s each on 16 vCPUs (AMD EPYC).", "r²SCAN single point in our DFT code, 12 runs (236 to 472 atoms): 314 to 807 s each on 32 vCPUs (AMD EPYC).", "HSE06 single point in our DFT code, 11 runs (236 atoms): 123 to 725 s each on 32 vCPUs (AMD EPYC).", "HSE06 single point in our DFT code (236 atoms): 242 s on 16 vCPUs (AMD EPYC).", "r²SCAN relaxation in our DFT code, 5 runs (472 atoms): 457 to 1,100 s each on 32 vCPUs (AMD EPYC).", "run in our DFT code that needed a larger machine (472 atoms): 744 s on 32 vCPUs (AMD EPYC).", "r²SCAN single point in our DFT code (472 atoms): 643 s on 60 vCPUs (Intel Xeon).", "r²SCAN band edges of a bulk crystal in our DFT code, 2 runs (2 atoms): 5 s each on 16 vCPUs (AMD EPYC).", "HSE06 band edges of a bulk crystal in our DFT code (2 atoms): 7 s on 16 vCPUs (AMD EPYC)."]}